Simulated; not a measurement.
{"material": "amorphous Si₂N₂O", "defect": "C in place of O", "method": "These results are calculated by density functional theory, in the hybrid HSE06 unless a key names another functional. The film is modelled by 6 periodic cells, with no surface, which were chosen from 32 for a low energy, a wide gap and few dangling bonds. First the learned potential PET-MAD-S 1.6 quenched 1 from the melt at about 60 K/ps, with springs to keep hot anions from pairing; learned NEP potentials quenched 5 from the melt at about 4 K/ps and a chosen density, with springs against gas molecules, and the learned PET-MAD-S 1.6 annealed those. r²SCAN then aged each by keeping whichever of over 100 local disturbances lowered it, and r²SCAN+rVV10 relaxed it to zero stress. Plain r²SCAN then relaxed its atoms once more. Each site is a random O atom of a cell. The film only relaxes about the defect, and isn't melted or annealed with it, so an impurity that was there during growth may be bonded otherwise. Our plane-wave PAW DFT code relaxed each charge at fixed volume and spin, first in r²SCAN (500 eV) from distorted starts and from the neighbouring charges' structures, and then in HSE06 (450 eV) from the best of those, at the k-point (¼, ¼, ¼), with Γ too for the band edges. Spin–orbit coupling and zero-point motion are left out. Charged cells have Kumagai and Oba's correction, and vertical levels that of Gake et al., both in our own code, with the film's dielectric constants from perturbation theory in r²SCAN, at Γ in one to three of its cells.", "known_error": "In our tests, mostly on vacancies, H and main-group guests in oxides and nitrides, a site's thermodynamic level in HSE06 moved by 0.05 eV in VASP at the same structures (root mean square), by 0.2 in a cell four times as large, and by 0.2 with 60% more starts, which moved a mean of six sites by 0.1. Most hardly moved, and a few by 1 eV or more. Those starts moved HSE06's vertical levels by 0.4 eV, and formation energies in both HSE06 and r²SCAN by 0.2, apart from two sites in Si₃N₄. Where we compared them, HSE06's gaps of such cells lay from about 1.5 eV under measured ones (SiO₂ and AlN) to about 1 over (Nb₂O₅), so whether a level near an edge is in a real film's gap isn't settled.", "check_against_measurements": "We found no measured level of an identified defect in an amorphous nitride. In HSE06, eleven vertical levels in amorphous oxides were 0.9 eV from measured absorption, photoemission and detrapping energies (root mean square), which misses our bar of 0.6, though an absorption also has the attraction that these leave out. The error in a change was 1.2 eV, against 2.1 for predicting none. HSE06's thermodynamic levels in two silicate glasses failed against redox potentials in melts: under 80% of pairs were in order, and changes were worse than predicting none. A melt compensates each charge and these cells don't, and the errors follow the defect's charge, by about 1 eV for each unit.", "definitions": "A level is the Fermi level at which two relaxed charges are equal in energy, whatever barrier lies between them. A vertical level keeps the atoms of its first charge, and has no attraction between electron and hole. Each method's edges are its own highest filled and lowest empty levels of the same cell with nothing added. They can be tail states, and they and the film's own traps can lie on the miscoordinated atoms that a fast quench leaves. U is the level at which a charge gains an electron less that at which it loses one. It is given only at sites where every carrier is on or beside the defect, so its mean needn't be the difference of the mean levels. A carrier counts as spread if under about half of it lies in a sphere of 15 atoms' volume. So small a cell can't hold a shallow, hydrogen-like state. A state with no unpaired electron is spin-restricted. Each method has its own state of each charge, which is the lowest that it found, except that one with a spread carrier has to be 0.7 eV lower to count, and one with a carrier trapped elsewhere 0.5 eV. Charges that weren't tried can be lower, as the film itself can trap further carriers. A bond is any contact within 0.45 Å of the covalent radii's sum that no third atom bridges at over 80°. Formation energies have the Fermi level at the method's own valence edge, and exchange atoms with graphite and O₂ molecules. They leave out what the glass itself gained, where undoing the defect shows a gain. An atom's spin or share is that in its Voronoi cell.", "charges_tried": ["+2", "+1", "0", "−1", "−2"], "site": "2 of 6", "place_angstrom": [3.64, 3.22, 6.32], "bonds_of_the_O_that_was_there_in_r2scan": "Si at 1.61, Si at 1.62 Å", "the_host_cells_atoms_by_number_of_bonds_in_r2scan": {"N": {"3": 44}, "O": {"2": 21, "3": 1}, "Si": {"4": 43, "5": 1}}, "structure_before_relaxing_made_from_the_r2scan_host": {"lattice_angstrom": [[11.263, -0.016, 0.034], [-0.017, 10.903, 0.056], [0.034, 0.056, 10.665]], "positions_angstrom": {"N1": [6.02, 0.72, 3.54], "N2": [8.65, 7.94, 7.77], "N3": [4.71, 7.51, 4.01], "N4": [7.74, 3.04, 8.18], "N5": [6.32, 3.41, 5.76], "N6": [2.37, 7.29, 5.45], "N7": [6.5, 10.7, 0.97], "N8": [9.62, 5.68, 1.91], "N9": [10.69, 3.6, 8.2], "N10": [6.73, 6.62, 5.93], "N11": [1.25, 10.53, 1.09], "N12": [2.36, 8.03, 0.31], "N13": [1.79, 3.39, 8.07], "N14": [4.74, 6.95, 9.86], "N15": [2.64, 7.97, 8.29], "N16": [6.69, 5.69, 8.48], "N17": [4.61, 8.49, 6.54], "N18": [7.08, 6.24, 0.83], "N19": [3.99, 10.61, 2.2], "N20": [11.16, 1.14, 9.6], "N21": [6.16, 3.87, 10.51], "N22": [10.05, 3.63, 3.53], "N23": [0.13, 8.1, 6.72], "N24": [7.45, 0.67, 6.04], "N25": [9.88, 1.01, 4.5], "N26": [3.45, 3.3, 0.99], "N27": [0.91, 2.76, 0.24], "N28": [10.05, 10.53, 7.37], "N29": [9.3, 9.41, 5.38], "N30": [0.41, 9.38, 9.29], "N31": [7.08, 8.58, 10.02], "N32": [9.05, 10.04, 9.87], "N33": [0.37, 3.45, 5.36], "N34": [3.88, 5.75, 7.33], "N35": [4.93, 4.99, 4.56], "N36": [2.87, 6.47, 2.73], "N37": [0.07, 6.18, 4.13], "N38": [4.34, 9.75, 10.13], "N39": [4.14, 2.52, 3.79], "N40": [4.3, 4.11, 8.98], "N41": [4.5, 10.82, 5.25], "N42": [9.05, 2.83, 6.14], "N43": [6.81, 9.15, 4.66], "N44": [0.33, 7.7, 1.61], "O45": [0.87, 5.58, 6.73], "O46": [2.13, 9.99, 6.81], "O47": [8.67, 4.71, 10.08], "O48": [5.34, 8.25, 1.4], "O49": [2.15, 9.01, 3.32], "O50": [10.62, 1.09, 1.84], "O51": [9.45, 7.24, 10.31], "O52": [1.65, 5.37, 0.57], "O53": [4.24, 11.06, 7.78], "O54": [6.55, 0.19, 8.98], "O55": [9.15, 7.69, 3.39], "O56": [7.66, 3.94, 2.01], "O57": [5.13, 4.85, 2.14], "O58": [8.9, 5.35, 7.1], "O59": [8.79, 10.11, 2.89], "O60": [8.21, 1.54, 2.19], "O61": [2.38, 0.68, 3.57], "O62": [4.5, 1.57, 9.88], "O63": [5.68, 2.27, 1.63], "O64": [7.86, 5.13, 4.17], "O65": [1.39, 3.97, 2.74], "Si66": [9.17, 3.78, 7.54], "Si67": [4.98, 9.83, 1.1], "Si68": [5.76, 7.96, 5.31], "Si69": [3.78, 10.08, 6.59], "Si70": [7.27, 4.25, 9.29], "Si71": [7.35, 10.28, 10.2], "Si72": [10.47, 6.95, 2.75], "Si73": [2.31, 10.43, 2.49], "Si74": [4.16, 0.69, 3.67], "Si75": [7.44, 2.35, 6.53], "Si76": [3.55, 8.22, 9.74], "Si77": [7.74, 6.49, 7.34], "Si78": [1.84, 6.79, 1.35], "Si79": [8.65, 8.37, 9.45], "Si80": [8.77, 5.95, 0.44], "Si81": [2.97, 7.76, 3.92], "Si82": [6.52, 4.7, 1.21], "Si83": [4.6, 3.12, 10.29], "Si84": [6.26, 10.78, 5.0], "Si85": [4.7, 3.4, 5.12], "Si86": [1.82, 3.86, 1.15], "Si87": [3.39, 7.29, 6.86], "Si88": [8.44, 8.99, 4.02], "Si89": [8.8, 4.58, 2.96], "Si90": [10.44, 10.63, 9.03], "Si91": [3.3, 4.08, 7.65], "Si92": [0.54, 2.77, 9.19], "Si93": [6.69, 1.04, 2.08], "Si94": [9.17, 0.13, 5.87], "Si95": [4.92, 0.19, 9.16], "Si96": [4.42, 5.98, 3.3], "Si97": [4.96, 5.7, 8.7], "Si98": [6.57, 5.06, 5.15], "Si99": [0.39, 1.11, 0.57], "Si100": [9.43, 0.71, 2.86], "Si101": [6.05, 7.44, 0.16], "Si102": [0.29, 4.42, 3.88], "Si103": [0.62, 4.0, 6.96], "Si104": [0.92, 8.96, 0.34], "Si105": [0.73, 6.83, 5.68], "Si106": [1.29, 8.92, 7.8], "Si107": [9.85, 8.82, 6.84], "Si108": [4.48, 3.11, 2.29], "Si109": [10.15, 2.64, 4.91], "C110": [3.64, 3.22, 6.32]}}, "gap_in_hse06_ev": 4.63, "gap_in_r2scan_ev": 3.67, "levels": [{"charges": "+2/+1", "above_valence_edge_in_hse06_ev": 0.21, "below_conduction_edge_in_hse06_ev": 4.42, "above_valence_edge_in_r2scan_ev": -0.47}, {"charges": "+1/0", "above_valence_edge_in_hse06_ev": 1.4, "below_conduction_edge_in_hse06_ev": 3.22, "above_valence_edge_in_r2scan_ev": 0.79}, {"charges": "0/−1", "above_valence_edge_in_hse06_ev": 2.65, "below_conduction_edge_in_hse06_ev": 1.98, "above_valence_edge_in_r2scan_ev": 1.88}, {"charges": "−1/−2", "above_valence_edge_in_hse06_ev": 3.47, "below_conduction_edge_in_hse06_ev": 1.16, "above_valence_edge_in_r2scan_ev": 2.8}], "vertical_levels": [{"from_charge": "+2", "to_charge": "+1", "above_valence_edge_in_hse06_ev": 2.98, "below_conduction_edge_in_hse06_ev": 1.64}, {"from_charge": "+1", "to_charge": "+2", "above_valence_edge_in_hse06_ev": -0.97, "below_conduction_edge_in_hse06_ev": 5.6, "notes_on_hse06": ["Here it lies within the valence band."]}, {"from_charge": "+1", "to_charge": "0", "above_valence_edge_in_hse06_ev": 2.37, "below_conduction_edge_in_hse06_ev": 2.26}, {"from_charge": "0", "to_charge": "+1", "above_valence_edge_in_hse06_ev": 0.41, "below_conduction_edge_in_hse06_ev": 4.22}, {"from_charge": "0", "to_charge": "−1", "above_valence_edge_in_hse06_ev": 4.98, "below_conduction_edge_in_hse06_ev": -0.35, "notes_on_hse06": ["Here it lies within the conduction band."]}, {"from_charge": "−1", "to_charge": "0", "above_valence_edge_in_hse06_ev": 0.63, "below_conduction_edge_in_hse06_ev": 4.0}, {"from_charge": "−1", "to_charge": "−2", "above_valence_edge_in_hse06_ev": 4.57, "below_conduction_edge_in_hse06_ev": 0.06}, {"from_charge": "−2", "to_charge": "−1", "above_valence_edge_in_hse06_ev": 2.4, "below_conduction_edge_in_hse06_ev": 2.22}], "u_by_charge_in_hse06_ev": {"+1": 1.19, "0": 1.25, "−1": 0.81}, "states_in_hse06": [{"charge": "+2", "unpaired_electrons": 0, "carriers": "on or beside the defect", "lowest_of_the_charges_tried_at_fermi_levels": "below 0.21 eV", "formation_energy_in_r2scan_ev": 7.89, "correction_included_in_hse06_ev": 1.07, "bonds_of_the_added_C": "N at 1.14, Si at 1.82 Å", "new_bonds_between_anions": ["N40–C110 at 1.14 Å"], "shortest_new_or_shortened_unbridged_contacts_between_the_films_cations": ["Si83–Si91 at 2.26 Å"], "unpaired_electrons_tried_in_either_method": [0, 2], "starts": {"HSE06": 2, "r²SCAN": 16}, "largest_force_ev_per_angstrom": 0.028, "relaxed_positions_of_atoms_that_moved_over_0.15_angstrom": {"N5": [6.55, 3.37, 5.52], "N6": [2.45, 7.14, 5.56], "N13": [1.66, 3.46, 8.24], "N14": [4.79, 7.09, 10.04], "N16": [6.8, 5.84, 8.46], "N21": [5.72, 4.31, 10.15], "N26": [3.31, 3.28, 0.92], "N27": [0.77, 2.78, 0.32], "N34": [3.93, 5.59, 7.83], "N39": [4.07, 2.5, 3.59], "N40": [3.87, 2.87, 7.28], "N42": [9.12, 2.71, 6.22], "O48": [5.44, 8.4, 1.53], "O53": [4.36, 10.94, 7.76], "O56": [7.63, 3.98, 1.78], "O60": [8.19, 1.65, 2.33], "O62": [4.56, 1.67, 9.73], "O63": [5.75, 2.43, 1.45], "O64": [7.78, 5.2, 3.94], "Si70": [7.24, 4.33, 9.16], "Si82": [6.41, 4.76, 1.09], "Si83": [4.26, 3.19, 10.13], "Si85": [5.02, 3.21, 4.77], "Si87": [3.44, 7.17, 7.01], "Si91": [3.19, 4.1, 8.36], "Si92": [0.38, 2.79, 9.29], "Si97": [5.2, 5.86, 8.99], "Si101": [6.11, 7.6, 0.3], "Si108": [4.44, 3.1, 2.11], "C110": [4.19, 2.53, 6.24]}}, {"charge": "+1", "unpaired_electrons": 1, "carriers": "on or beside the defect", "lowest_of_the_charges_tried_at_fermi_levels": "above 0.21 eV and below 1.40 eV", "formation_energy_in_r2scan_ev": 7.42, "correction_included_in_hse06_ev": 0.28, "bonds_of_the_added_C": "N at 1.45, Si at 1.78, Si at 1.88 Å", "new_bonds_between_anions": ["N34–C110 at 1.45 Å"], "atoms_with_most_spin": [{"atom": "C110", "spin": 0.65}, {"atom": "N34", "spin": 0.11, "from_the_added_atom_angstrom": 1.4, "bonds": "C at 1.45, Si at 1.74, Si at 1.78 Å"}], "other_minima": [{"uncorrected_energy_over_this_in_hse06_ev": 1.67, "unpaired_electrons": 1}], "unpaired_electrons_tried_in_either_method": [1, 3], "starts": {"HSE06": 2, "r²SCAN": 20}, "largest_force_ev_per_angstrom": 0.014, "relaxed_positions_of_atoms_that_moved_over_0.15_angstrom": {"N13": [1.71, 2.93, 8.01], "N34": [4.18, 5.75, 7.08], "N35": [5.25, 5.11, 4.29], "N39": [4.11, 2.66, 3.91], "N40": [4.08, 4.24, 9.19], "O56": [7.57, 4.01, 2.12], "O57": [5.02, 4.93, 1.96], "O64": [8.11, 5.19, 4.26], "Si85": [4.75, 3.71, 5.09], "Si91": [3.17, 3.66, 7.96], "Si92": [0.42, 2.64, 9.22], "Si96": [4.51, 6.12, 3.17], "Si98": [6.75, 5.15, 5.11], "C110": [3.79, 4.48, 6.51]}}, {"charge": "0", "unpaired_electrons": 0, "carriers": "on or beside the defect", "lowest_of_the_charges_tried_at_fermi_levels": "above 1.40 eV and below 2.65 eV", "formation_energy_in_r2scan_ev": 8.21, "bonds_of_the_added_C": "N at 1.55, Si at 1.72, Si at 1.83 Å", "new_bonds_between_anions": ["N34–C110 at 1.55 Å"], "other_minima": [{"uncorrected_energy_over_this_in_hse06_ev": 0.28, "unpaired_electrons": 2}], "unpaired_electrons_tried_in_either_method": [0, 2], "starts": {"HSE06": 2, "r²SCAN": 23}, "largest_force_ev_per_angstrom": 0.013, "relaxed_positions_of_atoms_that_moved_over_0.15_angstrom": {"N13": [1.73, 2.89, 8.01], "N34": [4.18, 5.76, 7.05], "N35": [5.25, 5.08, 4.29], "N39": [4.12, 2.64, 3.91], "N40": [4.07, 4.23, 9.14], "O57": [5.04, 4.93, 1.96], "O64": [8.1, 5.18, 4.25], "Si85": [4.69, 3.71, 5.15], "Si91": [3.2, 3.63, 7.85], "Si92": [0.45, 2.63, 9.2], "Si96": [4.51, 6.1, 3.19], "Si98": [6.73, 5.13, 5.1], "C110": [3.6, 4.47, 6.4]}}, {"charge": "−1", "unpaired_electrons": 1, "carriers": "on or beside the defect", "lowest_of_the_charges_tried_at_fermi_levels": "above 2.65 eV and below 3.47 eV", "formation_energy_in_r2scan_ev": 10.09, "correction_included_in_hse06_ev": 0.25, "bonds_of_the_added_C": "Si at 1.76, Si at 1.78, Si at 2.13 Å", "atoms_with_most_spin": [{"atom": "C110", "spin": 0.77}], "other_minima": [{"uncorrected_energy_over_this_in_hse06_ev": 0.18, "unpaired_electrons": 1}], "unpaired_electrons_tried_in_either_method": [1], "starts": {"HSE06": 2, "r²SCAN": 18}, "largest_force_ev_per_angstrom": 0.01, "relaxed_positions_of_atoms_that_moved_over_0.15_angstrom": {"N5": [6.13, 3.4, 5.84], "N9": [10.78, 3.44, 8.0], "N13": [1.84, 3.37, 8.31], "N42": [8.93, 2.91, 6.02], "Si85": [4.45, 3.44, 5.13], "Si91": [3.26, 4.19, 7.76], "Si103": [0.98, 3.83, 6.8], "C110": [2.98, 3.59, 6.13]}}, {"charge": "−2", "unpaired_electrons": 0, "lowest_of_the_charges_tried_at_fermi_levels": "above 3.47 eV", "formation_energy_in_r2scan_ev": 12.89, "correction_included_in_hse06_ev": 1.06, "bonds_of_the_added_C": "Si at 1.74, Si at 1.74, Si at 1.92 Å", "unpaired_electrons_tried_in_either_method": [0], "starts": {"HSE06": 1, "r²SCAN": 9}, "largest_force_ev_per_angstrom": 0.012, "relaxed_positions_of_atoms_that_moved_over_0.15_angstrom": {"N5": [6.08, 3.4, 5.87], "N9": [10.8, 3.29, 7.92], "N13": [1.8, 3.64, 8.49], "N33": [0.3, 3.39, 5.24], "N42": [8.88, 2.94, 5.96], "Si66": [9.29, 3.74, 7.41], "Si85": [4.3, 3.44, 5.2], "Si98": [6.43, 4.98, 5.17], "Si103": [1.1, 3.76, 6.76], "C110": [2.91, 3.4, 6.23]}}]}